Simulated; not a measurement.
{"formula": "Ag3TiSe4", "space_group": "P-43m", "property": "relaxed structure and formation energy", "method": {"name": "r²SCAN+rVV10", "program": "dft", "known_error": "On compounds with a large volume per atom in our tests, it missed measured formation enthalpies by 0.06 eV per atom and volumes by 1.7% on average. Its competing phases and elements may have used one too. Put on one zero, their energies agreed within 0.13 meV per atom in nine of ten, but about one magnetic run in fifty ended in another state."}, "notes": ["The hull is built from a list of measured and predicted phases of these elements, in the same method. Most of those were relaxed by a learned potential and then loosely by DFT, which in a few left the potential's cell as it was.", "In our tests the cohesive energies of 22 transition metals missed by 0.4 eV per atom on average, and a compound carries its elements' errors in proportion.", "The states at the Fermi level are averaged over about 0.1 eV.", "The formation energy is relative to fcc Ag, ω-Ti (lower in r²SCAN+rVV10 than its usual form) and trigonal Se.", "Our list of phases has no other structure of this formula, so none was compared."], "caution": "Some of these results are doubtful; see the notes after them.", "values": {"formation_energy_eV_per_atom": -0.456, "energy_above_hull_meV_per_atom": 106, "cohesive_energy_eV_per_atom": 3.61, "band_gap_eV": 0.0, "states_at_fermi_level_per_eV_per_atom": 0.61, "unenhanced_sommerfeld_coefficient_mJ_per_K2_per_mol_of_atoms": 1.43, "density_g_per_cm3": 4.91, "volume_Å3_per_atom": 29.05, "magnetic_order": "none", "dimensions_of_bonding": 3, "is_polar": false, "nearest_neighbours_Å": {"Ti–Se": 2.44, "Ag–Se": 2.6}, "neighbours": {"Ag": "4 Se at 2.60 Å and 2 Ti at 3.07 Å [AgSe₄ tetrahedron, angles 100 to 114°]", "Ti": "4 Se at 2.44 Å and 6 Ag at 3.07 Å [TiSe₄ tetrahedron]", "Se": "1 Ti at 2.44 Å and 3 Ag at 2.60 Å"}, "lowest_mixture_of_other_formulas": [{"formula": "Ag2Se", "space_group": "P2_12_12_1", "share_of_atoms": 0.5, "formation_energy_eV_per_atom": -0.125, "structure_is_from": "the Materials Project"}, {"formula": "TiSe2", "space_group": "P-3m1", "share_of_atoms": 0.375, "formation_energy_eV_per_atom": -1.304, "structure_is_from": "the Materials Project"}, {"formula": "AgSe2", "space_group": "Pa-3", "share_of_atoms": 0.125, "formation_energy_eV_per_atom": -0.088, "structure_is_by_analogy": true}], "energy_above_that_mixture_meV_per_atom": 106}, "structure": {"cell": {"a": 6.148}, "sites": [["Ag", "3c", 0, 0.5, 0.5], ["Ti", "1b", 0.5, 0.5, 0.5], ["Se", "4e", 0.2712, 0.2712, 0.2712]], "relaxed_in": "r²SCAN+rVV10", "before_relaxation": {"source": "a calculated one, made by putting other elements into a structure from the Materials Project or the Crystallography Open Database and relaxing it with the learned potential PET-OMat", "space_group": "P-43m", "cell": {"a": 6.254}, "sites": [["Ag", "3c", 0, 0.5, 0.5], ["Ti", "1b", 0.5, 0.5, 0.5], ["Se", "4e", 0.2738, 0.2738, 0.2738]]}}, "notes_on_the_results": {"notes": ["A learned potential took the relaxation's first steps, and DFT finished it. Its relaxation looked for no distortion of lower symmetry, except any that an order of spins or orbitals brings. A separate calculation of its harmonic phonons, in the same method, gave an imaginary mode. That may mean that the crystal would distort at 0 K, but in a metal or a magnet it can also be only an error of that calculation. These values are for the structure as given.", "Through its 4 Se, Ag shares edges with 2 Ti, and corners with 8 Ag (Ag–Se–Ag 114°). Through its 4 Se, Ti shares edges with 6 Ag.", "The relaxed crystal is itself among the listed phases, one from Alexandria.", "No lower state came from starting with parallel or opposed spins. The first, coarse run had moments, which died in the relaxation."]}, "run_times": {"relaxation_and_ground_state": ["The learned potential PET-MAD, first guess at the structure, which DFT may not use (8 atoms): 13 s on 4 vCPUs (AMD EPYC).", "r²SCAN+rVV10 single point, 7 runs (8 atoms): from 9 s (128 k-points, light settings) to 20 s (500 k-points) on 4 vCPUs (AMD EPYC), summing to 96 s.", "r²SCAN+rVV10 single point, 2 runs (16 atoms, spin-polarised, light settings): 15 s (4×4×4 k-mesh) and 16 s (64 k-points) on 16 vCPUs (AMD EPYC).", "r²SCAN+rVV10 relaxation, 2 runs (8 atoms, 256 k-points, spin-polarised, 4 steps): 14 to 15 s each on 16 vCPUs (AMD EPYC).", "r²SCAN+rVV10 single point with band energies (8 atoms, 256 k-points, bands at 72 k-points): 12 s on 16 vCPUs (AMD EPYC).", "Together these used 26 vCPU-minutes."]}}